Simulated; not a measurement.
{"formula": "W2CoB2", "space_group": "Immm", "property": "orbital make-up of the electronic states", "method": {"name": "r²SCAN, with Löwdin's projections of the states", "program": "our DFT code", "known_error": "In our tests on 61 crystals, our DFT code and VASP agreed within 0.05 eV on a centre and 1 point on a share nine times in ten, but another choice of orbitals often changes a share by 10 to 60% of itself, and typically moves a centre by 0.1 eV, or by 0.3 for an early metal's d and 0.7 for a metal's p."}, "notes": ["Our DFT code projects the states on free atoms' orbitals, made orthogonal by Löwdin's method, and our own script averages over energy, so counts and shares are approximate.", "A shell's centre is the mean energy of the middle 80% of its filled states, over all its element's atoms, and its marks are the means around their 10% and 90% points. Its count includes its share of the bonds, so a formally empty shell has one too.", "Energies are from the Fermi level, and states are counted down to −12 eV, or −17 for W 5d and B 2p. A shell may have gaps between its marks, so its centre is a mean and needn't be a level. Weight in a distant band can pull a mark far out, and the centre too.", "Densities of states are of both spins, and are converged to about 5%, except beside narrow peaks and in dips. Those at the Fermi level are averaged over about 0.1 eV, so beside a steep edge they take in its tail.", "The rest of the states lies in shells that aren't named, such as most elements' outer s, or in no orbital, as between the atoms. Most metals' empty p shells aren't projected on, so their neighbours' counts and shares take in part of that weight.", "These states are calculated without spin–orbit coupling, which would split W 5d."], "structure": {"cell": {"a": 3.168, "b": 4.54, "c": 7.063}, "sites": [["W", "4i", 0, 0, 0.2989], ["Co", "2b", 0, 0.5, 0.5], ["B", "4g", 0, 0.2927, 0]], "relaxed_in": "r²SCAN", "starting_structure": "a measured one from the Crystallography Open Database"}, "values": {"filled_shells": {"W 5d": {"electrons_per_atom": 4.9, "centre_eV": -3.92, "lower_mark_eV": -7.9, "upper_mark_eV": -1.0}, "Co 3d": {"electrons_per_atom": 7.8, "centre_eV": -2.45, "lower_mark_eV": -5.1, "upper_mark_eV": -0.6}, "B 2p": {"electrons_per_atom": 2.6, "centre_eV": -5.25, "lower_mark_eV": -9.0, "upper_mark_eV": -2.3}}, "states_at_the_fermi_level_per_eV_per_atom": 0.47, "mean_states_per_eV_per_atom_in_ranges_from_the_fermi_level": {"−1.5 to 0 eV": 0.62, "−0.3 to 0 eV": 0.5, "0 to 0.3 eV": 0.42, "0 to 1.5 eV": 0.37}, "shares_at_the_fermi_level_percent": {"Co 3d": 45, "W 5d": 43, "B 2p": 8, "the rest": 4}, "states_at_the_fermi_level_per_eV_per_atom_of_its_element": {"W 5d": 0.51, "Co 3d": 1.05, "B 2p": 0.096}}, "ground_state": {"method": "r²SCAN", "program": "our DFT code", "energy_above_hull_meV_per_atom": 0, "magnetic_order": "none"}, "notes_on_the_results": {"notes": ["Within 1.5 eV of the Fermi level the density of states, per eV and atom and averaged over about 0.1 eV, is highest (0.90) at −1.30 eV. Within 1.5 eV of the Fermi level it is lowest (0.29) at +0.70 eV."]}, "run_times": {"this_property": ["Our DFT code, r²SCAN single point with density of states (5 atoms, 14×14×14 k-mesh, 25×25×25 k-mesh for the density of states): 14 s on 16 vCPUs (AMD EPYC)."]}}